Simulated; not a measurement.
{"formula": "AlZr6N4", "space_group": "Cmcm", "property": "orbital make-up of the electronic states", "method": {"name": "r²SCAN, with Löwdin's projections of the states", "program": "our DFT code", "known_error": "In our tests on 61 crystals, our DFT code and VASP agreed within 0.05 eV on a centre and 1 point on a share nine times in ten, but another choice of orbitals often changes a share by 10 to 60% of itself, and typically moves a centre by 0.1 eV, or by 0.3 for an early metal's d and 0.7 for a metal's p."}, "notes": ["Our DFT code projects the states on free atoms' orbitals, made orthogonal by Löwdin's method, and our own script averages over energy, so counts and shares are approximate.", "A shell's centre is the mean energy of the middle 80% of its filled states, over all its element's atoms, and its marks are the means around their 10% and 90% points. Its count includes its share of the bonds, so a formally empty shell has one too.", "What a shell has below the lowest energy that is counted, as in the 2s bands of N, O and F, is left out, so its count can be short.", "Energies are from the Fermi level, and states are counted down to −12 eV. A shell may have gaps between its marks, so its centre is a mean and needn't be a level. Weight in a distant band can pull a mark far out, and the centre too.", "Densities of states are of both spins, and are converged to about 5%, except beside narrow peaks and in dips. Those at the Fermi level are averaged over about 0.1 eV, so beside a steep edge they take in its tail.", "The rest of the states lies in shells that aren't named, such as most elements' outer s, or in no orbital, as between the atoms. Most metals' empty p shells aren't projected on, so their neighbours' counts and shares take in part of that weight."], "structure": {"cell": {"a": 3.317, "b": 11.029, "c": 17.318}, "sites": [["Al", "4c", 0, 0.1629, 0.25], ["Zr", "4a", 0, 0, 0], ["Zr", "4c", 0, 0.8595, 0.25], ["Zr", "8f", 0, 0.2761, 0.0826], ["Zr", "8f", 0, 0.4617, 0.6482], ["N", "8f", 0, 0.0922, 0.6182], ["N", "8f", 0, 0.3613, 0.5368]], "relaxed_in": "r²SCAN", "starting_structure": "a calculated one from the Alexandria database"}, "values": {"filled_shells": {"Al 3p": {"electrons_per_atom": 2.3, "centre_eV": -2.33, "lower_mark_eV": -4.6, "upper_mark_eV": -1.2}, "Zr 4d": {"electrons_per_atom": 2.7, "centre_eV": -3.1, "lower_mark_eV": -6.0, "upper_mark_eV": -0.5}, "N 2p": {"electrons_per_atom": 4.1, "centre_eV": -5.13, "lower_mark_eV": -6.4, "upper_mark_eV": -3.8}}, "states_at_the_fermi_level_per_eV_per_atom": 0.37, "mean_states_per_eV_per_atom_in_ranges_from_the_fermi_level": {"−1.5 to 0 eV": 0.37, "−0.3 to 0 eV": 0.38, "0 to 0.3 eV": 0.49, "0 to 1.5 eV": 0.44}, "shares_at_the_fermi_level_percent": {"Zr 4d": 81, "N 2p": 11, "Al 3p": 3, "the rest": 5}, "states_at_the_fermi_level_per_eV_per_atom_of_its_element": {"Al 3p": 0.13, "Zr 4d": 0.55, "N 2p": 0.11}}, "ground_state": {"method": "r²SCAN", "program": "our DFT code", "energy_above_hull_meV_per_atom": 51, "magnetic_order": "none"}, "notes_on_the_results": {"notes": ["Within 1.5 eV of the Fermi level the density of states, per eV and atom and averaged over about 0.1 eV, is highest (0.57) at +0.25 eV. Within 1.5 eV of the Fermi level it is lowest (0.28) at −1.05 eV."]}, "run_times": {"this_property": ["Our DFT code, r²SCAN single point with density of states (22 atoms, 363 k-points, 1,764-point k-mesh for the density of states): 2.7 min on 16 vCPUs (AMD EPYC)."]}}